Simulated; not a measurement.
{"material": "amorphous Y₂O₃ on monolayer WSe₂", "family": "amorphous insulators on monolayer channels", "design": {"channel": "WSe2", "host": "Y", "guest": null, "share": 0.2, "nitrogen": 0}, "what": "one periodic stack of amorphous Y₂O₃ and monolayer WSe₂, with two interfaces", "formula": "W12Y46H8O73Se24", "method": "A stack is periodic, with one perfect trigonal prismatic sheet of 12 formula units between the two faces of a film of the insulator. The film was melted and quenched alone by the learned potential PET-MAD, with every mass set to 25 u, and four hydrogens on each face, which extra anions balance (two H₂O in an oxide). Restraints kept it within 21 Å, the anions apart, and each hydrogen on an anion near its face. That potential, with D3's dispersion, laid the sheet on the film and set the stack's height. Then r²SCAN+rVV10 relaxed its atoms for up to about eight steps at Γ, and r²SCAN at one other k-point lined up the sheet and the film's middle by the potentials at their atoms. The insulator's edges are medians over 6 cells of the glass alone, which PET-MAD quenched and r²SCAN relaxed. They are from PBE0 with 1/ε∞ of exact exchange, in one snapshot of PET-MAD's zero-point and 300 K vibrations. The sheet is cut from the 2H crystal, as r²SCAN+rVV10 relaxes that. Its edges are the free sheet's in HSE06, each moved as spin–orbit coupling moves r²SCAN's. The code is our DFT code, but for the crystal, the spin–orbit shifts and the glass's ε∞, which are VASP's.", "check_against_measurements": {"summary": "This method failed its check, against 20 barriers for holes by photoemission on MoS₂ and WS₂ of one or more layers. A change of insulator was 1.31 eV off (root mean square), where 0.5 was allowed and predicting no change gives 1.28. The values were 1.0 eV off, and the worst, one each of TiO₂ and ZnO, 2.5 eV. Three changes of channel on silica were 0.95 eV off, against 0.57. Six conduction edges by internal photoemission were from 0.4 eV too low to 1.4 eV too high. These figures are from before hydrogen was tethered to the anions in the melt. The channel's gap, which the barrier for electrons subtracts, is unchecked, as are the density, the permittivity and the bonds.", "properties": {}}, "caveats": ["The barriers rest on the dipoles of the film's faces, which the potential and the assumed amount of hydrogen set, and the standard errors leave that out. The potential feels no long-range field, and nothing keeps a film unpolarised. So a stack's barriers are for the film's middle, between faces whose own can differ by 2 eV. An insulator that is grown on a sheet may meet it quite differently, and its screening of the sheet's gap isn't included.", "A stack has a gap if r²SCAN gives it over 0.3 eV at its one k-point. The others are averaged in, and the mean is unsound if they are the majority.", "By our own rule, a cell is partly crystallised if its cations' strongest Bragg peak is over half a perfect crystal's. Glassy ones have 0.15 to 0.4 of it, and some lie between.", "The hybrid's gaps of these glasses can miss those of real films by about 2 eV either way. Silica's is 9.9 eV against a measured 8.9 (Afanas'ev and Stesmans, 2000).", "The quick quench leaves defects in some films, such as molecules of water, or silicon with under four anions."], "this_stack": {"electron_barrier_ev": 2.616, "hole_barrier_ev": 1.083, "r2scan_gap_at_one_k_point_ev": 1.728}, "mean_of_all_stacks": {"electron_barrier_ev": 2.55, "hole_barrier_ev": 1.151, "percent_with_a_gap": 100.0}, "partly_crystallised": false, "strongest_bragg_peak_of_the_cations": 0.239, "closest_pair_across_without_hydrogen": {"atoms": "Se–O", "angstrom": 2.99}, "hydrogens_on_no_anion": 0, "quench_ps": 15.3, "structure_from_learned_potential": {"lattice_angstrom": [[11.424, 0.0, 0.0], [-5.712, 9.894, 0.0], [0.0, 0.0, 25.095]], "sites_fractional": [["W", 0.1762, 0.6481, 0.0695], ["Se", 0.843, 0.3151, 0.0023], ["Se", 0.8433, 0.315, 0.1354], ["W", 0.343, 0.9805, 0.0701], ["Se", 0.0103, 0.6476, 0.0027], ["Se", 0.0093, 0.6487, 0.1355], ["W", 0.1726, 0.1464, 0.0682], ["Se", 0.844, 0.8148, 0.0019], ["Se", 0.8443, 0.8152, 0.133], ["W", 0.3416, 0.4837, 0.0687], ["Se", 0.0088, 0.1484, 0.0012], ["Se", 0.0075, 0.1466, 0.135], ["W", 0.5095, 0.8154, 0.0691], ["Se", 0.1753, 0.4823, 0.0022], ["Se", 0.1746, 0.4806, 0.1357], ["W", 0.5102, 0.3159, 0.0687], ["Se", 0.179, 0.9815, 0.0037], ["Se", 0.1756, 0.982, 0.1352], ["W", 0.6761, 0.6473, 0.0683], ["Se", 0.3413, 0.3155, 0.003], ["Se", 0.3398, 0.3148, 0.1322], ["W", 0.8431, 0.983, 0.0675], ["Se", 0.5097, 0.6488, 0.0032], ["Se", 0.5105, 0.6487, 0.1351], ["W", 0.6773, 0.1492, 0.0689], ["Se", 0.3426, 0.8147, 0.0032], ["Se", 0.3432, 0.8141, 0.1361], ["W", 0.8426, 0.4812, 0.069], ["Se", 0.5088, 0.1471, 0.0034], ["Se", 0.5096, 0.1494, 0.1352], ["W", 0.0113, 0.8148, 0.0685], ["Se", 0.6757, 0.4804, 0.0025], ["Se", 0.6758, 0.4821, 0.1352], ["W", 0.0089, 0.3142, 0.0687], ["Se", 0.675, 0.9818, 0.002], ["Se", 0.677, 0.9824, 0.1345], ["Y", 0.9132, 0.0319, 0.2892], ["Y", 0.2148, 0.3758, 0.6112], ["O", 0.0481, 0.2428, 0.2645], ["O", 0.3199, 0.9467, 0.2484], ["O", 0.1688, 0.7264, 0.6835], ["O", 0.1521, 0.0651, 0.7761], ["Y", 0.9144, 0.8221, 0.8594], ["Y", 0.9565, 0.6664, 0.6585], ["O", 0.527, 0.778, 0.5711], ["O", 0.7215, 0.5176, 0.7797], ["Y", 0.2226, 0.2298, 0.3036], ["O", 0.1522, 0.5337, 0.7847], ["O", 0.2646, 0.0932, 0.574], ["Y", 0.8813, 0.1884, 0.8385], ["O", 0.0158, 0.747, 0.4619], ["O", 0.1874, 0.6747, 0.2748], ["Y", 0.4457, 0.1107, 0.6154], ["O", 0.8181, 0.1109, 0.3486], ["O", 0.3, 0.8572, 0.4623], ["Y", 0.0265, 0.2924, 0.3842], ["O", 0.9553, 0.2006, 0.7578], ["Y", 0.2829, 0.235, 0.5051], ["O", 0.6824, 0.303, 0.2599], ["O", 0.5457, 0.5274, 0.3567], ["Y", 0.3914, 0.5885, 0.3854], ["O", 0.3426, 0.0495, 0.6951], ["Y", 0.2935, 0.4933, 0.8303], ["Y", 0.6841, 0.3844, 0.7091], ["O", 0.8239, 0.496, 0.6069], ["O", 0.9135, 0.2423, 0.4595], ["O", 0.1588, 0.5133, 0.4274], ["O", 0.0935, 0.0179, 0.2702], ["O", 0.9114, 0.4788, 0.7188], ["O", 0.3642, 0.9112, 0.5694], ["Y", 0.328, 0.2269, 0.7225], ["Y", 0.6324, 0.8555, 0.835], ["O", 0.1472, 0.8755, 0.364], ["Y", 0.3331, 0.7044, 0.7361], ["Y", 0.3933, 0.0145, 0.3934], ["O", 0.8347, 0.9824, 0.8728], ["Y", 0.1893, 0.9098, 0.5181], ["Y", 0.5, 0.3489, 0.4019], ["Y", 0.1118, 0.8382, 0.2784], ["O", 0.8871, 0.4313, 0.5147], ["O", 0.9516, 0.403, 0.3332], ["O", 0.2636, 0.5316, 0.6748], ["O", 0.8214, 0.9299, 0.4519], ["Y", 0.7358, 0.2434, 0.3369], ["O", 0.674, 0.5906, 0.5274], ["O", 0.8859, 0.9911, 0.593], ["Y", 0.6866, 0.6859, 0.305], ["O", 0.3872, 0.1892, 0.3412], ["O", 0.1221, 0.3024, 0.8636], ["O", 0.7984, 0.8253, 0.7923], ["O", 0.3549, 0.8787, 0.7777], ["O", 0.2578, 0.5638, 0.5554], ["O", 0.5078, 0.7412, 0.4517], ["O", 0.4905, 0.3127, 0.6622], ["O", 0.877, 0.6632, 0.2805], ["O", 0.8087, 0.5948, 0.8811], ["O", 0.1543, 0.193, 0.6685], ["Y", 0.3218, 0.7274, 0.6151], ["Y", 0.9395, 0.0043, 0.7354], ["O", 0.0913, 0.0306, 0.4889], ["Y", 0.9431, 0.5472, 0.8033], ["O", 0.3996, 0.4086, 0.5676], ["O", 0.5452, 0.237, 0.7689], ["O", 0.117, 0.9751, 0.8906], ["O", 0.0272, 0.7842, 0.5799], ["O", 0.676, 0.3195, 0.4055], ["O", 0.5421, 0.7569, 0.3279], ["O", 0.3494, 0.3532, 0.796], ["Y", 0.1813, 0.8899, 0.7454], ["O", 0.344, 0.7914, 0.3678], ["Y", 0.9976, 0.9292, 0.4113], ["O", 0.8153, 0.3468, 0.8426], ["O", 0.0776, 0.1328, 0.3711], ["Y", 0.493, 0.8948, 0.5033], ["Y", 0.4062, 0.8281, 0.2883], ["Y", 0.802, 0.2952, 0.5988], ["O", 0.0026, 0.3465, 0.6257], ["Y", 0.4839, 0.5964, 0.5164], ["Y", 0.6276, 0.3604, 0.8392], ["Y", 0.6771, 0.915, 0.3936], ["O", 0.7476, 0.8791, 0.6941], ["O", 0.2313, 0.4288, 0.3317], ["Y", 0.0473, 0.3927, 0.711], ["Y", 0.102, 0.4562, 0.2741], ["O", 0.5891, 0.0364, 0.4367], ["Y", 0.8766, 0.6198, 0.525], ["O", 0.602, 0.2671, 0.5584], ["O", 0.4074, 0.3184, 0.2491], ["O", 0.6576, 0.1775, 0.6651], ["Y", 0.9125, 0.078, 0.5131], ["O", 0.8283, 0.8569, 0.3491], ["Y", 0.2161, 0.1824, 0.8503], ["Y", 0.0791, 0.4327, 0.5051], ["O", 0.1143, 0.2689, 0.5341], ["Y", 0.7108, 0.2373, 0.479], ["Y", 0.5325, 0.0438, 0.7398], ["Y", 0.4567, 0.1525, 0.2641], ["Y", 0.0687, 0.0007, 0.6178], ["Y", 0.6655, 0.6786, 0.7345], ["O", 0.0267, 0.7609, 0.807], ["O", 0.7404, 0.8585, 0.2442], ["Y", 0.6028, 0.4499, 0.5959], ["O", 0.6692, 0.0399, 0.8032], ["O", 0.4279, 0.2476, 0.8859], ["O", 0.4408, 0.6807, 0.8804], ["O", 0.3887, 0.1574, 0.4545], ["O", 0.7143, 0.0887, 0.5481], ["Y", 0.6784, 0.9346, 0.6236], ["Y", 0.15, 0.7025, 0.4069], ["O", 0.0095, 0.8739, 0.6901], ["O", 0.7109, 0.5807, 0.6717], ["O", 0.5338, 0.0522, 0.3194], ["O", 0.4796, 0.8618, 0.676], ["O", 0.4894, 0.6735, 0.7771], ["O", 0.3865, 0.4295, 0.4515], ["H", 0.8747, 0.5804, 0.2905], ["H", 0.7463, 0.8521, 0.2063], ["H", 0.4055, 0.3556, 0.215], ["H", 0.7167, 0.3879, 0.2418], ["H", 0.8243, 0.5756, 0.917], ["H", 0.1751, 0.9368, 0.8874], ["H", 0.4246, 0.6872, 0.9176], ["H", 0.4293, 0.208, 0.9196]]}, "structure_after_r2scan": {"lattice_angstrom": [[11.424, 0.0, 0.0], [-5.712, 9.894, 0.0], [0.0, 0.0, 25.095]], "sites_fractional": [["W", 0.1332, 0.5671, 0.0689], ["Se", 0.801, 0.2339, 0.0008], ["Se", 0.7994, 0.2329, 0.1345], ["W", 0.2995, 0.9003, 0.0692], ["Se", 0.9672, 0.5666, 0.0019], ["Se", 0.9652, 0.5651, 0.1354], ["W", 0.1295, 0.064, 0.0682], ["Se", 0.801, 0.7358, 0.0016], ["Se", 0.7986, 0.7326, 0.1334], ["W", 0.2982, 0.3998, 0.0682], ["Se", 0.9664, 0.0674, 0.0007], ["Se", 0.9655, 0.0671, 0.1352], ["W", 0.4661, 0.7337, 0.0676], ["Se", 0.1328, 0.4012, 0.0016], ["Se", 0.1327, 0.4003, 0.1354], ["W", 0.4654, 0.234, 0.0671], ["Se", 0.1328, 0.898, 0.0027], ["Se", 0.1319, 0.8989, 0.1359], ["W", 0.6322, 0.5664, 0.0671], ["Se", 0.2949, 0.2315, 0.0016], ["Se", 0.2963, 0.2302, 0.1336], ["W", 0.7997, 0.9023, 0.0677], ["Se", 0.4645, 0.5651, 0.0012], ["Se", 0.4668, 0.5672, 0.1343], ["W", 0.6333, 0.0677, 0.0672], ["Se", 0.2983, 0.7339, 0.0021], ["Se", 0.3011, 0.7343, 0.1355], ["W", 0.7995, 0.3996, 0.0678], ["Se", 0.4644, 0.0658, 0.0012], ["Se", 0.4682, 0.0696, 0.1341], ["W", 0.9667, 0.7325, 0.0687], ["Se", 0.6336, 0.4003, 0.0007], ["Se", 0.6322, 0.4004, 0.1337], ["W", 0.9667, 0.2335, 0.0681], ["Se", 0.6329, 0.9006, 0.0007], ["Se", 0.6319, 0.9014, 0.1341], ["Y", 0.928, 0.053, 0.2909], ["Y", 0.2255, 0.3991, 0.6123], ["O", 0.0585, 0.2628, 0.2619], ["O", 0.3288, 0.9631, 0.2469], ["O", 0.1821, 0.7509, 0.6842], ["O", 0.1634, 0.0889, 0.777], ["Y", 0.9307, 0.8489, 0.858], ["Y", 0.9694, 0.6911, 0.6589], ["O", 0.5379, 0.8019, 0.5708], ["O", 0.7369, 0.5449, 0.7803], ["Y", 0.2341, 0.2551, 0.3025], ["O", 0.1681, 0.5618, 0.7851], ["O", 0.2771, 0.1176, 0.5747], ["Y", 0.8935, 0.2147, 0.8381], ["O", 0.0274, 0.7712, 0.4627], ["O", 0.1945, 0.6919, 0.2728], ["Y", 0.4583, 0.1343, 0.6159], ["O", 0.8274, 0.1294, 0.3488], ["O", 0.3108, 0.8792, 0.4623], ["Y", 0.0347, 0.3121, 0.3854], ["O", 0.9719, 0.2311, 0.7586], ["Y", 0.2944, 0.2593, 0.5065], ["O", 0.6869, 0.3077, 0.2583], ["O", 0.5516, 0.5468, 0.3559], ["Y", 0.3988, 0.6102, 0.3859], ["O", 0.3559, 0.0745, 0.6958], ["Y", 0.3097, 0.5206, 0.8306], ["Y", 0.6973, 0.4119, 0.7091], ["O", 0.834, 0.5197, 0.6078], ["O", 0.9233, 0.2654, 0.4604], ["O", 0.1682, 0.5336, 0.4279], ["O", 0.1101, 0.0412, 0.27], ["O", 0.9247, 0.5069, 0.7194], ["O", 0.376, 0.9355, 0.5691], ["Y", 0.3409, 0.2513, 0.7228], ["Y", 0.648, 0.882, 0.8347], ["O", 0.1622, 0.8973, 0.3643], ["Y", 0.3486, 0.7312, 0.736], ["Y", 0.4012, 0.0356, 0.3946], ["O", 0.8474, 0.009, 0.8739], ["Y", 0.2021, 0.9351, 0.5183], ["Y", 0.5082, 0.3708, 0.4022], ["Y", 0.1219, 0.8583, 0.279], ["O", 0.8987, 0.4552, 0.5154], ["O", 0.9562, 0.4176, 0.3339], ["O", 0.2772, 0.5572, 0.6751], ["O", 0.8343, 0.9548, 0.4523], ["Y", 0.7399, 0.2569, 0.3383], ["O", 0.6845, 0.6123, 0.5273], ["O", 0.8971, 0.0137, 0.5933], ["Y", 0.6994, 0.7072, 0.3066], ["O", 0.3967, 0.2128, 0.3407], ["O", 0.1395, 0.3314, 0.8645], ["O", 0.8164, 0.8561, 0.7921], ["O", 0.3701, 0.9054, 0.7776], ["O", 0.269, 0.5867, 0.5557], ["O", 0.519, 0.7637, 0.4514], ["O", 0.5017, 0.3363, 0.6623], ["O", 0.8887, 0.6848, 0.2796], ["O", 0.8289, 0.6214, 0.8811], ["O", 0.1618, 0.2125, 0.67], ["Y", 0.3328, 0.7521, 0.615], ["Y", 0.9578, 0.0372, 0.7338], ["O", 0.1017, 0.055, 0.49], ["Y", 0.9565, 0.5734, 0.8041], ["O", 0.4102, 0.4324, 0.5679], ["O", 0.5588, 0.2635, 0.7686], ["O", 0.1298, 0.0044, 0.8941], ["O", 0.0408, 0.8072, 0.5803], ["O", 0.6823, 0.3389, 0.4056], ["O", 0.5568, 0.7815, 0.3261], ["O", 0.3623, 0.378, 0.7966], ["Y", 0.1948, 0.9145, 0.7453], ["O", 0.3509, 0.8006, 0.3689], ["Y", 0.0088, 0.9508, 0.4127], ["O", 0.8283, 0.3723, 0.8428], ["O", 0.0852, 0.1525, 0.3689], ["Y", 0.5035, 0.9171, 0.5032], ["Y", 0.4135, 0.8456, 0.2902], ["Y", 0.8145, 0.3204, 0.5992], ["O", 0.0155, 0.374, 0.6268], ["Y", 0.4939, 0.6195, 0.5169], ["Y", 0.6407, 0.3856, 0.8387], ["Y", 0.6881, 0.9348, 0.3943], ["O", 0.7619, 0.9091, 0.6945], ["O", 0.2372, 0.4483, 0.3319], ["Y", 0.0617, 0.423, 0.7118], ["Y", 0.1067, 0.4736, 0.2753], ["O", 0.6004, 0.0592, 0.4366], ["Y", 0.8879, 0.6428, 0.5256], ["O", 0.6138, 0.2911, 0.5584], ["O", 0.4142, 0.3364, 0.2443], ["O", 0.6705, 0.2053, 0.6656], ["Y", 0.9235, 0.1015, 0.5139], ["O", 0.8401, 0.8771, 0.3511], ["Y", 0.2295, 0.2083, 0.8506], ["Y", 0.09, 0.4549, 0.5059], ["O", 0.1252, 0.292, 0.5354], ["Y", 0.7213, 0.2607, 0.4799], ["Y", 0.5474, 0.0708, 0.7397], ["Y", 0.4601, 0.1688, 0.2649], ["Y", 0.0803, 0.0235, 0.6176], ["Y", 0.6836, 0.7101, 0.734], ["O", 0.0447, 0.7879, 0.808], ["O", 0.7694, 0.8751, 0.2422], ["Y", 0.6129, 0.4733, 0.5963], ["O", 0.6843, 0.0668, 0.8032], ["O", 0.4407, 0.2673, 0.8853], ["O", 0.4612, 0.7056, 0.882], ["O", 0.3952, 0.1781, 0.4544], ["O", 0.7269, 0.1135, 0.5488], ["Y", 0.69, 0.9597, 0.6233], ["Y", 0.1587, 0.7224, 0.4087], ["O", 0.0216, 0.8976, 0.6902], ["O", 0.7218, 0.6059, 0.6717], ["O", 0.5362, 0.0679, 0.3205], ["O", 0.4918, 0.8889, 0.6753], ["O", 0.5064, 0.7019, 0.7769], ["O", 0.3956, 0.4521, 0.4519], ["H", 0.887, 0.6017, 0.2885], ["H", 0.8029, 0.861, 0.2091], ["H", 0.4244, 0.3918, 0.214], ["H", 0.7246, 0.3952, 0.2419], ["H", 0.8514, 0.6002, 0.9155], ["H", 0.1866, 0.9644, 0.8905], ["H", 0.4414, 0.7171, 0.9182], ["H", 0.4378, 0.2133, 0.9153]]}, "definitions": "The barrier for holes is the channel's valence edge less the insulator's, and that for electrons is the insulator's conduction edge less the channel's. By our own rule, the glass's valence edge passes over one filled level for every 20 anions, which in oxides usually puts it 0.2 to 0.7 eV under the highest, and with nitrogen can put it further. Its conduction edge passes over up to as many empty levels that are spread over fewer than ten atoms.", "run_times": ["r²SCAN and HSE06 on the channel in our DFT code, 2 runs (3 to 12 atoms): 24 to 45 s each on 16 vCPUs (AMD EPYC, Intel Xeon).", "melt, quench and vibrations of the glass with PET-MAD, 6 runs (100 atoms): 794 to 1,457 s each on 4 vCPUs (AMD EPYC, Intel Xeon).", "r²SCAN relaxation of the glass in our DFT code, 6 runs (100 atoms): 71 to 793 s each on 16 vCPUs (AMD EPYC, Intel Xeon).", "levels of the glass in our DFT code, once with HSE06 and twice with dielectric-dependent PBE0, 6 runs (100 atoms): 268 to 374 s each on 16 vCPUs (AMD EPYC, Intel Xeon).", "melt and quench of the film with PET-MAD, 16 runs (127 atoms): 957 to 2,877 s each on 4 vCPUs (AMD EPYC, Intel Xeon).", "relaxation of the sheet on the film with PET-MAD and D3, 16 runs (163 atoms): 288 to 677 s each on 4 vCPUs (AMD EPYC).", "r²SCAN+rVV10 relaxation of the stack in our DFT code, 16 runs (163 atoms): 70 to 214 s each on 16 vCPUs (AMD EPYC, Intel Xeon)."]}